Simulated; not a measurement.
{"formula": "C12H14N2NiO4", "space_group": "C2/c", "property": "refractive index and optical absorption", "method": {"name": "r²SCAN+rVV10 by independent particles, moved to HSE06's gap, without excitons, local fields, phonons or spin–orbit coupling", "program": "dft", "known_error": "We have no test on magnets, and in our tests on 54 other crystals with direct gaps over 1.2 eV, it missed the refractive index measured below the gap by 3% on average."}, "notes": ["In a magnet one shift for all transitions is crude, and those within an ion's own shell, which colour many such crystals, are missing.", "The onsets share the error of HSE06's gap. In our tests on 44 magnetic insulators of 3d metals, HSE06 missed the measured gap, mostly an edge of absorption, by 0.7 eV on average, and was usually too wide.", "Coordinates of k are in the reciprocal axes of the conventional cell.", "The remaining notes are on the crystal's structure and ground state.", "Without a U, the gap in r²SCAN+rVV10 of a compound with moments on an open d shell can be several times too narrow.", "r²SCAN+rVV10 can choose the wrong magnetic order, or give one to a crystal that really has none."], "values": {"refractive_index_at_long_wavelengths": 1.69, "electronic_permittivity": 2.84, "refractive_index_at_589_nm": 1.72, "refractive_index_at_589_nm_by_polarisation": {"along b": 1.65, "nearly perpendicular to the ab plane": 1.72, "at 8° from a": 1.79}, "birefringence_at_long_wavelengths": 0.128, "birefringence_at_589_nm": 0.144, "abbe_number": 27, "onset_of_direct_absorption_at_1_per_μm_eV": 3.93, "onset_above_band_gap_eV": 0.03, "onset_of_direct_absorption_at_10_per_μm_eV": 4.06, "direct_absorption_at_589_nm_per_μm": 0, "efficiency_of_an_ideal_solar_cell_0.5_μm_thick_by_direct_absorption_percent": 0.1}, "structure": {"cell": {"a": 19.021, "b": 6.708, "c": 10.21, "beta": 109.03}, "sites": [["N", "8f", 0.0027, 0.1675, 0.0916], ["H", "8f", 0.0261, 0.2668, 0.0411], ["H", "8f", 0.0312, 0.1112, 0.6878], ["H", "8f", 0.0953, -0.0003, 0.4592], ["H", "8f", 0.1036, 0.2328, 0.5446], ["H", "8f", 0.1071, 0.0523, 0.2074], ["H", "8f", 0.1636, 0.3064, 0.1329], ["H", "8f", 0.2188, 0.381, 0.761], ["Ni", "4e", 0, 0.3505, 0.25], ["C", "8f", 0.0549, 0.0022, 0.6344], ["C", "8f", 0.068, 0.1022, 0.5105], ["C", "8f", 0.1127, 0.4601, 0.8748], ["C", "8f", 0.1836, 0.3521, 0.9397], ["C", "8f", 0.2011, 0.2788, 0.0746], ["C", "8f", 0.2328, 0.3234, 0.8656], ["O", "8f", 0.0554, 0.4219, 0.9078], ["O", "8f", 0.1099, 0.4074, 0.2846]], "relaxed_in": "r²SCAN+rVV10", "starting_structure": "a measured one from the Crystallography Open Database"}, "ground_state": {"method": "r²SCAN+rVV10", "program": "dft", "energy_above_hull_meV_per_atom": 146, "magnetic_order": "antiferromagnetic"}, "notes_on_the_results": {"notes": ["Every transition is moved up by 1.35 eV, which makes the least direct gap 3.93 eV, as in HSE06. The band gap in HSE06 is 3.91 eV, and without phonons nothing is absorbed between the two.", "The transition across r²SCAN+rVV10's least direct gap, at a point near k = (0.57, 0, −0.23), is weak: its Kane energy 2|p|²/m is 0.02 eV, as a mean over polarisations. The first transition at that point whose mean Kane energy is 1 eV or more lies 1.67 eV higher.", "Some polarisation reaches 1 per μm at 3.93 eV, and at 4.09 eV all of them do, a spread of 0.15 eV. The first polarisation lies at 30° from a and the last at 15° from c, 86° apart.", "Up to 11 eV, the mean ε₂, smoothed, has 6 peaks, of which the lowest in energy and the most prominent are 0.89 at 4.5 eV, 3.0 at 5.7 eV, 3.5 at 6.8 eV and 1.3 at 8.3 eV."]}, "run_times": {"this_property": ["HSE06 single point with band energies (66 atoms, 15 k-points, bands at 7 k-points, spin-polarised): 4.5 min on 16 vCPUs (AMD EPYC).", "r²SCAN+rVV10 single point with independent-particle optics, 2 runs (66 atoms, 72 k-points, spin-polarised): 4.2 min (1 k-point for the optics, 101 empty bands) and 45 min (163 empty bands) on 16 vCPUs (AMD EPYC).", "Together these used 14 vCPU-hours."]}}